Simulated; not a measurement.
{"formula": "Ba3MgTa2O9", "space_group": "P-3m1", "property": "relaxed structure and formation energy", "method": {"name": "r²SCAN", "program": "dft", "known_error": "On oxides and halides in our tests, it missed measured formation enthalpies by 0.07 eV per atom and volumes by 1% on average. Its competing phases and elements may have used any of our builds. Put on one zero, their energies agreed within 0.13 meV per atom in nine of ten, but about one magnetic run in fifty ended in another state."}, "notes": ["A learned potential took the relaxation's first steps, and DFT finished it. No distortion of lower symmetry was looked for, except any that an order of spins or orbitals brings, so the crystal may be unstable against one.", "The values with spin–orbit coupling rest on a further run, with no atom moved. All the others leave it out.", "The hull is built from a list of measured and predicted phases of these elements, in the same method. Most of those were relaxed by a learned potential and then loosely by DFT, which in a few left the potential's cell as it was.", "In our tests the cohesive energies of 22 transition metals missed by 0.4 eV per atom on average, and a compound carries its elements' errors in proportion.", "A label such as Ba1 counts that element's sites, in the structure's order.", "The formation energy is relative to bcc Ba, hcp Mg, bcc Ta and O₂ molecules.", "Our list of phases has no other structure of this formula, so none was compared.", "In a wide-gap oxide of Ti, V, Nb, Ta, Mo or W, the gap in r²SCAN is typically 0 to 15% below the measured edge of absorption, by our tests."], "values": {"formation_energy_eV_per_atom": -3.311, "energy_above_hull_meV_per_atom": 0, "cohesive_energy_eV_per_atom": 6.6, "band_gap_eV": 3.89, "gap_is_direct": false, "least_direct_gap_eV": 4.07, "density_g_per_cm3": 7.61, "volume_Å3_per_atom": 13.7, "magnetic_order": "none", "formation_energy_with_spin_orbit_eV_per_atom": -3.309, "band_gap_with_spin_orbit_eV": 3.8, "least_direct_gap_with_spin_orbit_eV": 3.93, "dimensions_of_bonding": 3, "is_polar": false, "nearest_neighbours_Å": {"Ta–O": 1.93, "Mg–O": 2.12, "Ba–O": 2.88}, "neighbours": {"Ba1": "12 O (6 at 2.88 and 6 at 2.89 Å) [BaO₁₂ cuboctahedron]", "Ba2": "12 O (6 at 2.89, 3 at 2.90 and 3 at 2.91 Å) [BaO₁₂ cuboctahedron]", "Mg": "6 O at 2.12 Å [MgO₆ octahedron]", "Ta": "6 O (3 at 1.93 and 3 at 2.09 Å) [TaO₆ octahedron]", "O1": "2 Ta at 2.09 Å (180° apart) and 4 Ba (2 at 2.89 and 2 at 2.91 Å)", "O2": "1 Ta at 1.93 Å, 1 Mg at 2.12 Å and 4 Ba (1 at 2.88, 2 at 2.89 and 1 at 2.90 Å)"}, "shortest_distances_of_other_pairs_Å": {"Ba–Ta": 3.46, "Ba–Mg": 3.53}, "lowest_mixture_of_other_formulas": [{"formula": "Ba5Ta4O15", "space_group": "P-3m1", "share_of_atoms": 0.533, "formation_energy_eV_per_atom": -3.315, "structure_is_from": "the Materials Project"}, {"formula": "Ba4Ta2O9", "space_group": "P6_3/m", "share_of_atoms": 0.333, "formation_energy_eV_per_atom": -3.232, "structure_is_from": "the Materials Project"}, {"formula": "MgO", "space_group": "Fm-3m", "share_of_atoms": 0.133, "formation_energy_eV_per_atom": -2.973, "structure_is_from": "the Materials Project"}], "energy_above_that_mixture_meV_per_atom": -69}, "measured": ["Measured at an unlisted temperature: a = 5.774 Å and c = 7.094 Å (Lufaso, Chemistry of Materials, 2004; COD 4000400). The relaxed volume is 0.4% larger. In the measured cell, the relaxed fractional coordinates put every atom within 0.02 Å of its measured place.", "Measured: density 7.637 g/cm³ (perovskite, theoretical density from lattice constants).", "Measured: density 7.636 g/cm³ (1:2 ordered hexagonal perovskite, theoretical density from lattice parameters).", "Measured: volume 13.65 Å³/atom (diffraction)."], "structure": {"cell": {"a": 5.781, "c": 7.103}, "sites": [["Ba", "1a", 0, 0, 0], ["Ba", "2d", "1/3", "2/3", 0.3363], ["Mg", "1b", 0, 0, 0.5], ["Ta", "2d", "1/3", "2/3", 0.823], ["O", "3e", 0.5, 0, 0], ["O", "6i", 0.1719, 0.8281, 0.6752]], "relaxed_in": "r²SCAN", "before_relaxation": {"source": "a measured one from the Crystallography Open Database", "space_group": "P-3m1", "cell": {"a": 5.774, "c": 7.094}, "sites": [["Ba", "1a", 0, 0, 0], ["Ba", "2d", "1/3", "2/3", 0.335], ["Mg", "1b", 0, 0, 0.5], ["Ta", "2d", "1/3", "2/3", 0.8224], ["O", "3e", 0.5, 0, 0], ["O", "6i", 0.1708, 0.8292, 0.6748]]}}, "notes_on_the_results": {"notes": ["Through its 12 O, Ba1 shares faces with 6 Ba, 2 Mg and 6 Ta, and corners with 12 Ba. Through its 12 O, Ba2 shares faces with 6 Ba, 3 Mg and 5 Ta, and corners with 12 Ba. Through its 6 O, Mg shares faces with 8 Ba, and corners with 6 Ta. Through its 6 O, Ta shares faces with 8 Ba, and corners with 3 Mg and 3 Ta (Ta–O–Ta 180°).", "The relaxed crystal is itself among the listed phases, one from the Materials Project, and the Materials Project or the COD lists a sample in its space group.", "No moments survive from a start with parallel spins.", "The band gap is indirect, from A to Γ. The least direct gap lies at Γ."]}, "run_times": {"relaxation_and_ground_state": ["r²SCAN single point, 3 runs (15 atoms): from 6 s (36 k-points) to 12 s (4×4×4 k-mesh, spin-polarised) on 4 vCPUs, summing to 25 s.", "r²SCAN relaxation (15 atoms, 4×4×4 k-mesh, 5 steps): 16 s on 4 vCPUs (Intel Xeon 6975P-C).", "r²SCAN single point with band energies, 2 runs (15 atoms, 4×4×4 k-mesh): 11 s (bands at 7 k-points) and 15 s (bands at 39 k-points) on 4 vCPUs (Intel Xeon).", "r²SCAN+SOC single point with band energies (15 atoms, 36 k-points, bands at 9 k-points): 20 s on 4 vCPUs (Intel Xeon 6975P-C).", "Together these used 5.8 vCPU-minutes."]}}